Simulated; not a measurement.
{"formula": "TmNi2SbO6", "space_group": "R3", "property": "refractive index and optical absorption", "method": {"name": "r²SCAN+U by independent particles, moved to HSE06's gap, without excitons, local fields, phonons or spin–orbit coupling", "program": "our DFT code", "known_error": "We have no test on magnets or with 4f electrons held in the core, and in our tests on 54 other crystals with direct gaps over 1.2 eV, it missed the refractive index measured below the gap by 3% on average."}, "notes": ["The onsets share the error of HSE06's gap. In our tests on 44 magnetic insulators of 3d metals, HSE06 missed the measured gap, mostly an edge of absorption, by 0.7 eV on average, and was usually too wide.", "The remaining notes are on the crystal's structure and ground state.", "Tm is calculated as trivalent, with its 4f electrons held in the core, so their moment and levels are left out. Its PAW file is pslibrary's, regenerated with an added f projector that was set by agreement with VASP.", "Tm's empty 4f level may really lie below the conduction band, and narrow the gap.", "In our tests on oxides of divalent Mn or Ni, the gap in r²SCAN with a U was mostly too narrow, by up to 1.8 eV.", "The ground state's values with spin–orbit coupling are our DFT code's without it, plus the changes that VASP finds in r²SCAN+U, since our DFT code can't add it with our PAW files that hold 4f electrons in the core.", "r²SCAN+U can choose the wrong magnetic order, or give one to a crystal that really has none."], "values": {"refractive_index_at_long_wavelengths": 1.98, "electronic_permittivity": 3.93, "refractive_index_at_589_nm": 2.02, "refractive_index_at_589_nm_by_polarisation": {"across c": 2.03, "along c": 2.01}, "birefringence_at_long_wavelengths": 0.02, "birefringence_at_589_nm": 0.021, "abbe_number": 35, "onset_of_direct_absorption_at_1_per_μm_eV": 4.73, "onset_above_band_gap_eV": 0.5, "onset_of_direct_absorption_at_10_per_μm_eV": 5.02, "direct_absorption_at_589_nm_per_μm": 0, "efficiency_of_an_ideal_solar_cell_0.5_μm_thick_by_direct_absorption_percent": 0.0}, "structure": {"cell": {"a": 5.247, "c": 14.275}, "sites": [["Tm", "3a", 0, 0, 0], ["Ni", "3a", 0, 0, 0.2046], ["Ni", "3a", 0, 0, 0.7103], ["Sb", "3a", 0, 0, 0.5096], ["O", "9b", 0.0091, 0.3552, 0.7771], ["O", "9b", 0.0547, 0.6869, 0.2697]], "relaxed_in": "r²SCAN+U (U = 2.4 eV on Ni)", "starting_structure": "a calculated one from the Alexandria database"}, "ground_state": {"method": "r²SCAN+U", "program": "our DFT code", "energy_above_hull_meV_per_atom": 27, "magnetic_order_without_4f_moments": "ferrimagnetic"}, "notes_on_the_results": {"notes": ["Every transition is moved up by 1.00 eV, which makes the least direct gap 4.31 eV, as in HSE06. The band gap in HSE06 is 4.23 eV, and without a phonon or the flip of a spin nothing is absorbed between the two.", "The transition across r²SCAN+U's least direct gap, at Γ, is weak: its Kane energy 2|p|²/m is 0.19 eV, as a mean over polarisations (0.28 across c and 0.00 along c). That is summed over the 2 transitions within about 0.03 eV of the lowest. The first transition at that point whose mean Kane energy is 1 eV or more lies 0.69 eV higher.", "Direct absorption that is under 1 per μm, but can still matter in a thick piece, begins at the least direct gap of 4.31 eV.", "The polarisations' onsets lie close together: their spread, from where one reaches 1 per μm to where all do, is 0.04 eV.", "Up to 11 eV, the mean ε₂, smoothed by 0.1 eV, has peaks of 3.6 at 6.8 eV, 2.7 at 7.9 eV and 4.4 at 10.5 eV.", "In a magnet one shift for all transitions is crude, and those within an ion's own shell, which colour many such crystals, are missing. If p, d or f levels of Sb form a band edge, spin–orbit coupling mixes them, which can brighten a weak or forbidden transition, though not one that parity forbids. The 4f electrons of Tm are held in the core, so every transition from or to them is missing, and the real crystal can absorb light below these onsets.", "The remaining notes are on the crystal's structure and ground state.", "Its opposed Ni moments are equal, as in an antiferromagnet, and it counts as ferrimagnetic only because no symmetry relates their sites."]}, "run_times": {"this_property": ["Our DFT code, HSE06 single point with band energies (10 atoms, 4×4×4 k-mesh, bands at 3 k-points, spin-polarised): 93 s on 16 vCPUs (Intel Xeon).", "Our DFT code, r²SCAN+U single point with independent-particle optics (10 atoms, 7×7×7 k-mesh, 91 bands, k·p interpolation between the k-points, spin-polarised): 59 s on 4 vCPUs (AMD EPYC).", "Our DFT code, r²SCAN+U single point with independent-particle optics (10 atoms, 7×7×7 k-mesh, 1 k-point for the optics, 31 empty bands, spin-polarised): 49 s on 4 vCPUs (AMD EPYC).", "Together these used 32 vCPU-minutes."]}}